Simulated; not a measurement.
{"material": "amorphous SiO₂/largely crystalline HfO₂ with an oxide layer of 75% Na and 25% Ta", "family": "dipole layers between amorphous silica and largely crystalline hafnia", "design": {"dopant": "Na", "codopant": "Ta", "share": 25}, "added_cations_1e14_per_cm2": {"Na": 5.44, "Ta": 1.81}, "method": "Learned potentials made this structure. NEP89 quenched the two films, and PET-MAD relaxed them, and then, with every mass set to 25 u, melted the middle of the stack at 5000 K, held it at 3200 K for 4.5 ps, cooled it to 1400 K in 9 ps and then to 100 K, and relaxed it. r²SCAN at 500 eV (PAW, Γ point, dipole correction) then relaxed it for up to 12 steps, towards 0.12 eV/Å. Atoms tagged 0 stayed where the potentials put them, and those tagged 2 moved as one body. The undoped stacks' and crystalline oxides' values were calculated beforehand in the DFT code, with the same PAW files. A threshold shift is the vacuum step of a blank, which is the same stack with a layer of HfO₂, less this stack's.", "check_against_measurements": "This method missed its check: for six elements, differences between mean shifts were 0.32 V off, where 0.25 was allowed and predicting no change gives 0.44. That supports a large change's direction, and not its size. The other quantities are unchecked. No measured shift was compared for Na.", "limits": "There is no silicon channel, gate metal or fixed charge, and the layer was put at the interface by hand. The potentials have no explicit long-range electrostatics. PET-MAD's energies favour large dipoles more than r²SCAN's do, so it probably exaggerates differences between layers. The slab's free faces can set its gap. The melt's height is fixed by an assumed volume for each oxide, which the added thickness mostly repeats.", "note": "This is one small glass. Its step scatters from glass to glass by 0.6 to 1.2 V, depending on the layer, so only the mean of many is a prediction. A state's shares are as the DFT code divides it among the atoms, and another division would give other shares.", "zero_of_the_shifts": "The blank only adds HfO₂ to HfO₂, which should shift nothing, yet its vacuum step lies 0.26 ± 0.05 V from that of the stack with no layer, for an unknown cause. So the zero of these shifts is unsure by about that much, and those from the blank were mostly more negative than the measured ones.", "threshold_shift_of_all_cells_V": {"mean": -1.334, "standard_error": 0.088, "cells": 127, "mean_from_the_stack_with_no_layer": -1.066}, "r2SCAN": {"vacuum_step_hafnia_less_silica_eV": 0.416, "slab_gap_eV": 3.988, "highest_filled_state_shares": {"Si": 0.0, "O": 0.96, "Hf": 0.03, "Na": 0.01, "Ta": 0.0}, "lowest_empty_state_shares": {"Si": 0.25, "O": 0.7, "Hf": 0.0, "Na": 0.05, "Ta": 0.0}, "threshold_shift_V": -1.835, "largest_force_left_eV_per_angstrom": 0.108, "dopants": {"Na": {"effective_coordination_number": 3.96, "oxygen_bond_angstrom": 2.327, "share_of_its_oxygens_on_Si": 0.38, "share_of_its_oxygens_on_Hf": 0.62}, "Ta": {"effective_coordination_number": 4.77, "oxygen_bond_angstrom": 1.929, "share_of_its_oxygens_on_Si": 0.27, "share_of_its_oxygens_on_Hf": 0.82}}, "Si_O_Si_bridges": 44, "oxygens_on_one_Si": 8, "O_O_bonds": 0}, "structure_from_the_learned_potentials": {"cell_angstrom": [10.5, 10.5, 28.0], "elements": "Si O O Si Si Si Si O O Si Si O Si O O O O O O Si O O Si O O O O Si O Si O Si O O O O O O Si O O O Si O Si O Si Si O Si O Si Si O O Si O O O O O O O Si O Si O O O O O O O O O Hf Hf Hf O O O Hf O Hf O Hf O Hf Hf Hf O O O Hf O O Hf Hf O O Hf Hf O O O Hf O O Hf O O Hf O O O O O Hf Hf O O Hf O O Hf O O Hf Hf O O O O O O O O O O O Hf O O O Na O O O Na Ta O Na O Na O Ta Na O O Na", "tags": "0001100000110101011101100110010111110111010011111000110111100100101010101212122222122221221121121121212111221112112121221122122221112112112111221111111111111111", "positions_angstrom": [[0.76, 0.581, 5.779], [4.452, 4.374, 7.945], [8.65, 3.185, 6.668], [3.333, 3.544, 12.034], [9.452, 4.101, 10.511], [4.683, 7.5, 6.479], [5.706, 1.906, 5.872], [0.191, 9.733, 6.486], [2.17, 0.05, 5.127], [8.631, 1.666, 6.079], [7.677, 6.676, 10.734], [4.303, 7.907, 10.348], [9.533, 9.768, 7.629], [8.974, 2.274, 13.638], [4.379, 6.017, 5.866], [0.329, 4.114, 11.368], [1.183, 1.844, 6.705], [1.636, 0.412, 10.206], [6.331, 4.035, 10.686], [7.829, 9.126, 12.154], [5.341, 3.475, 5.607], [5.522, 10.033, 9.258], [6.25, 3.548, 12.153], [3.704, 10.429, 7.382], [3.813, 7.754, 7.835], [2.472, 8.097, 13.341], [8.712, 5.461, 10.955], [9.352, 4.511, 7.272], [2.787, 3.875, 5.968], [0.771, 4.873, 12.76], [4.206, 8.718, 5.488], [8.347, 1.741, 12.255], [10.151, 9.799, 9.12], [6.716, 1.955, 12.338], [8.829, 2.627, 10.92], [8.444, 8.117, 11.037], [7.197, 1.58, 5.329], [7.74, 8.476, 13.654], [3.186, 4.414, 9.057], [6.551, 6.628, 11.872], [8.646, 0.603, 7.322], [3.584, 4.01, 10.526], [1.56, 3.396, 6.916], [2.054, 3.38, 8.461], [3.16, 7.481, 9.259], [2.356, 4.484, 12.869], [0.94, 7.972, 12.861], [3.024, 0.957, 10.761], [1.853, 8.394, 9.389], [7.62, 7.162, 7.627], [9.89, 1.242, 5.086], [4.726, 0.668, 8.412], [5.041, 9.318, 10.668], [2.781, 2.018, 11.934], [8.622, 8.436, 7.624], [0.891, 9.477, 10.106], [7.189, 6.766, 9.152], [3.908, 1.531, 9.502], [4.733, 3.514, 12.832], [9.582, 4.357, 8.868], [0.354, 4.46, 6.637], [0.606, 8.95, 11.589], [4.675, 0.869, 5.152], [4.265, 4.461, 6.321], [6.245, 9.37, 11.722], [3.661, 10.243, 5.757], [2.682, 5.939, 9.219], [8.454, 5.859, 7.043], [0.64, 6.44, 12.43], [5.608, 1.663, 7.489], [8.534, 0.107, 12.12], [6.298, 7.531, 6.74], [4.723, 3.48, 17.184], [6.511, 1.749, 22.912], [4.852, 6.355, 14.249], [5.073, 1.748, 21.386], [5.781, 9.041, 16.944], [10.329, 5.243, 21.382], [6.185, 10.497, 21.099], [8.956, 5.242, 22.85], [3.66, 7.003, 20.906], [10.323, 1.747, 21.383], [4.919, 8.974, 15.171], [5.071, 8.749, 21.392], [3.658, 0.001, 20.903], [7.658, 10.496, 22.484], [8.918, 3.488, 20.898], [3.583, 7.186, 18.797], [7.661, 6.996, 22.484], [7.662, 3.493, 22.482], [10.421, 8.371, 14.036], [9.75, 3.77, 16.594], [3.7, 8.753, 22.864], [0.974, 8.428, 17.513], [7.102, 0.074, 17.41], [8.911, 6.998, 20.899], [3.632, 0.125, 18.828], [9.104, 6.841, 18.775], [1.259, 8.748, 22.911], [10.044, 5.189, 19.267], [2.408, 6.998, 22.488], [9.227, 3.438, 18.635], [6.194, 3.496, 21.09], [10.019, 1.824, 19.21], [8.677, 6.148, 14.656], [3.383, 3.337, 18.728], [0.945, 3.495, 21.091], [6.517, 5.244, 22.912], [8.401, 3.883, 14.923], [2.304, 8.865, 16.132], [7.413, 8.087, 16.228], [2.41, 3.496, 22.485], [4.517, 5.27, 19.183], [2.379, 9.06, 18.873], [0.938, 6.998, 21.098], [1.82, 4.137, 17.813], [0.936, 10.499, 21.097], [5.975, 5.212, 17.531], [2.406, 10.499, 22.488], [8.952, 8.748, 22.854], [6.76, 5.029, 15.745], [3.414, 7.556, 15.007], [3.701, 1.748, 22.86], [3.667, 3.494, 20.902], [6.177, 1.85, 17.344], [6.186, 6.999, 21.1], [1.265, 5.245, 22.911], [10.322, 8.748, 21.384], [5.078, 5.245, 21.387], [7.237, 2.371, 15.721], [2.284, 5.789, 15.46], [10.09, 8.56, 19.176], [8.908, 10.498, 20.897], [4.977, 8.838, 19.024], [4.961, 1.778, 19.269], [6.512, 8.747, 22.914], [9.905, 9.41, 16.406], [7.288, 6.261, 18.535], [1.259, 1.751, 22.912], [4.597, 0.365, 17.043], [6.735, 6.408, 13.854], [0.068, 4.428, 14.159], [3.705, 5.247, 22.856], [8.952, 1.742, 22.857], [8.96, 10.42, 18.65], [4.78, 6.976, 17.114], [7.142, 4.396, 13.267], [2.432, 1.602, 18.436], [4.153, 4.245, 14.932], [1.227, 4.323, 16.006], [9.973, 6.924, 16.893], [6.547, 3.523, 8.688], [2.135, 2.916, 15.398], [5.244, 0.09, 13.508], [3.933, 10.27, 11.405], [9.119, 7.908, 15.398], [2.426, 0.754, 15.97], [7.253, 3.388, 18.26], [1.879, 6.736, 18.063], [8.726, 0.638, 15.394]]}, "structure_after_r2SCAN": {"cell_angstrom": [10.5, 10.5, 28.0], "elements": "Si O O Si Si Si Si O O Si Si O Si O O O O O O Si O O Si O O O O Si O Si O Si O O O O O O Si O O O Si O Si O Si Si O Si O Si Si O O Si O O O O O O O Si O Si O O O O O O O O O Hf Hf Hf O O O Hf O Hf O Hf O Hf Hf Hf O O O Hf O O Hf Hf O O Hf Hf O O O Hf O O Hf O O Hf O O O O O Hf Hf O O Hf O O Hf O O Hf Hf O O O O O O O O O O O Hf O O O Na O O O Na Ta O Na O Na O Ta Na O O Na", "tags": "0001100000110101011101100110010111110111010011111000110111100100101010101212122222122221221121121121212111221112112121221122122221112112112111221111111111111111", "positions_angstrom": [[0.76, 0.581, 5.779], [4.452, 4.374, 7.945], [8.65, 3.185, 6.668], [3.346, 3.603, 12.009], [9.466, 4.194, 10.502], [4.683, 7.5, 6.479], [5.706, 1.906, 5.872], [0.191, 9.733, 6.486], [2.17, 0.05, 5.127], [8.631, 1.666, 6.079], [7.694, 6.773, 10.704], [4.277, 7.93, 10.354], [9.533, 9.768, 7.629], [9.019, 2.453, 13.579], [4.379, 6.017, 5.866], [0.366, 4.225, 11.303], [1.183, 1.844, 6.705], [1.68, 0.497, 10.087], [6.329, 4.144, 10.649], [7.847, 9.265, 12.059], [5.341, 3.475, 5.607], [5.511, 10.019, 9.23], [6.26, 3.676, 12.124], [3.704, 10.429, 7.382], [3.813, 7.754, 7.835], [2.54, 8.344, 13.199], [8.746, 5.572, 10.926], [9.352, 4.511, 7.272], [2.787, 3.875, 5.968], [0.824, 5.047, 12.648], [4.206, 8.718, 5.488], [8.379, 1.87, 12.231], [10.154, 9.861, 9.099], [6.75, 2.092, 12.322], [8.844, 2.725, 10.882], [8.45, 8.232, 10.953], [7.197, 1.58, 5.329], [7.772, 8.644, 13.562], [3.179, 4.436, 9.043], [6.546, 6.772, 11.802], [8.646, 0.603, 7.322], [3.608, 4.038, 10.497], [1.56, 3.396, 6.916], [2.054, 3.38, 8.461], [3.145, 7.498, 9.257], [2.383, 4.574, 12.81], [1.02, 8.115, 12.751], [3.042, 1.019, 10.726], [1.85, 8.436, 9.354], [7.62, 7.162, 7.627], [9.89, 1.242, 5.086], [4.726, 0.668, 8.412], [5.024, 9.339, 10.658], [2.793, 2.073, 11.909], [8.622, 8.436, 7.624], [0.921, 9.567, 10.048], [7.181, 6.796, 9.136], [3.961, 1.586, 9.489], [4.746, 3.579, 12.805], [9.582, 4.357, 8.868], [0.354, 4.46, 6.637], [0.6, 9.123, 11.536], [4.675, 0.869, 5.152], [4.265, 4.461, 6.321], [6.254, 9.486, 11.67], [3.661, 10.243, 5.757], [2.652, 5.958, 9.19], [8.454, 5.859, 7.043], [0.812, 6.598, 12.216], [5.608, 1.663, 7.489], [8.549, 0.242, 12.041], [6.298, 7.531, 6.74], [4.674, 3.845, 17.007], [6.469, 2.182, 22.718], [4.806, 6.606, 14.106], [5.031, 2.181, 21.192], [5.786, 9.402, 16.786], [10.287, 5.677, 21.188], [6.144, 10.93, 20.905], [8.914, 5.675, 22.656], [3.618, 7.437, 20.713], [10.281, 2.181, 21.189], [4.974, 9.288, 14.985], [5.029, 9.182, 21.198], [3.616, 0.434, 20.71], [7.617, 10.93, 22.29], [8.876, 3.921, 20.705], [3.571, 7.583, 18.615], [7.619, 7.429, 22.29], [7.62, 3.926, 22.288], [10.482, 8.422, 13.924], [9.72, 4.135, 16.471], [3.658, 9.186, 22.67], [0.973, 8.799, 17.336], [7.09, 0.441, 17.259], [8.87, 7.431, 20.706], [3.6, 0.521, 18.632], [9.037, 7.268, 18.604], [1.217, 9.182, 22.717], [9.99, 5.631, 19.083], [2.367, 7.431, 22.295], [9.147, 3.873, 18.502], [6.152, 3.929, 20.897], [9.972, 2.265, 19.014], [8.652, 6.368, 14.576], [3.344, 3.724, 18.552], [0.903, 3.929, 20.897], [6.475, 5.677, 22.718], [8.42, 4.162, 14.802], [2.326, 9.226, 15.959], [7.428, 8.403, 16.149], [2.368, 3.929, 22.291], [4.489, 5.669, 18.996], [2.357, 9.456, 18.686], [0.896, 7.431, 20.904], [1.768, 4.549, 17.706], [0.894, 10.932, 20.904], [5.946, 5.548, 17.382], [2.364, 10.932, 22.294], [8.91, 9.181, 22.66], [6.709, 5.338, 15.593], [3.449, 7.873, 14.907], [3.66, 2.182, 22.666], [3.625, 3.928, 20.709], [6.122, 2.205, 17.178], [6.144, 7.432, 20.906], [1.223, 5.678, 22.717], [10.281, 9.182, 21.19], [5.036, 5.678, 21.193], [7.213, 2.699, 15.581], [2.236, 6.14, 15.307], [10.069, 8.978, 18.97], [8.866, 10.932, 20.703], [4.961, 9.24, 18.83], [4.926, 2.171, 19.077], [6.47, 9.18, 22.72], [9.905, 9.715, 16.169], [7.245, 6.605, 18.387], [1.217, 2.184, 22.719], [4.583, 0.73, 16.835], [6.7, 6.622, 13.8], [0.048, 4.697, 14.024], [3.663, 5.68, 22.662], [8.91, 2.176, 22.663], [8.968, 10.847, 18.474], [4.745, 7.348, 16.917], [7.129, 4.586, 13.184], [2.413, 1.993, 18.232], [4.089, 4.546, 14.806], [1.19, 4.688, 15.904], [9.986, 7.24, 16.758], [6.552, 3.481, 8.713], [2.104, 3.276, 15.32], [5.303, 0.385, 13.386], [3.921, 10.315, 11.364], [9.116, 8.166, 15.263], [2.449, 1.094, 15.716], [7.182, 3.77, 18.087], [1.881, 7.123, 17.878], [8.71, 0.961, 15.384]]}, "run_times": ["melt and quench of 2 cells with the learned potential PET-MAD, 64 runs (160 atoms): 1,994 to 6,026 s each on 4 vCPUs (AMD EPYC, Intel Xeon).", "r²SCAN relaxation, 127 runs (160 atoms): 106 to 1,113 s each on 16 vCPUs (AMD EPYC, Intel Xeon).", "HSE06 single point, 4 runs (160 atoms): 590 to 739 s each on 16 vCPUs (AMD EPYC, Intel Xeon)."]}